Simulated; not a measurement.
{"formula": "LaEuIr2B2N2", "space_group": "P4mm", "property": "electric field gradients and quadrupole couplings", "method": {"name": "r²SCAN", "program": "dft", "known_error": "These runs use the DFT code's usual PAW data, as the ground state did."}, "notes": ["The gradients are for atoms at rest. Vzz is the tensor's principal value of largest size. A coupling is the size of eQVzz/h, for the isotope's tabulated quadrupole moment Q (Stone, IAEA, INDC(NDS)-0833, 2021). A site's number counts its element's sites in the structure's order.", "Spin–orbit coupling is left out, which can move the gradients at and beside Eu and Ir. In our tests it moved some heavy elements' by next to nothing, and Bi's in Bi₂Se₃ by over half.", "The gradients are those of the magnetic state, whose order, uneven filling of the orbitals or slight distortion can give a site a gradient or an asymmetry that the structure's symmetry forbids. Where it makes a site's atoms differ, the largest is given. An NQR line leaves out the hyperfine field of that order, which would split it.", "The remaining notes are on the crystal's structure and ground state.", "r²SCAN puts Eu's filled 4f levels too high, which narrows the gap of a compound of divalent Eu or closes it, and its volume can be 5% too small. It also binds trivalent Eu too weakly, by about 0.6 eV for each Eu atom beyond its usual error, in our test against measurement.", "r²SCAN can choose the wrong magnetic order in a metal."], "caution": "The crystal's structure or ground state is in some doubt; see the notes after the results.", "structure": {"cell": {"a": 3.823, "c": 7.636}, "sites": [["La", "1a", 0, 0, 0], ["Eu", "1b", 0.5, 0.5, 0.3326], ["Ir", "2c", 0.5, 0, 0.6654], ["B", "1a", 0, 0, 0.5157], ["B", "1b", 0.5, 0.5, 0.8159], ["N", "1a", 0, 0, 0.3249], ["N", "1b", 0.5, 0.5, 0.0091]], "relaxed_in": "r²SCAN", "starting_structure": "a calculated one from the Open Quantum Materials Database"}, "values": {"sites": {"La": {"Vzz_1e21_V_per_m2": -8.87, "asymmetry": 0.0, "isotope": "139La", "quadrupole_coupling_size_MHz": 44.2, "highest_NQR_line_MHz": 9.46}, "Eu": {"Vzz_1e21_V_per_m2": null}, "Ir": {"Vzz_1e21_V_per_m2": 43.0, "asymmetry": 0.0, "Vzz_axis": "along c", "isotope": "191Ir", "quadrupole_coupling_size_MHz": 848, "highest_NQR_line_MHz": 424}, "B1": {"Vzz_1e21_V_per_m2": -1.48, "asymmetry": 0.0, "isotope": "11B", "quadrupole_coupling_size_MHz": 1.45, "highest_NQR_line_MHz": 0.725}, "B2": {"Vzz_1e21_V_per_m2": -1.33, "asymmetry": 0.0, "isotope": "11B", "quadrupole_coupling_size_MHz": 1.31, "highest_NQR_line_MHz": 0.654}, "N1": {"Vzz_1e21_V_per_m2": -1.32, "asymmetry": 0.0, "isotope": "14N", "quadrupole_coupling_size_MHz": 0.651, "highest_NQR_line_MHz": 0.488}, "N2": {"Vzz_1e21_V_per_m2": -0.41, "asymmetry": 0.0, "isotope": "14N", "quadrupole_coupling_size_MHz": 0.201, "highest_NQR_line_MHz": 0.151}}}, "ground_state": {"method": "r²SCAN", "program": "dft", "energy_above_hull_meV_per_atom": 0, "magnetic_order": "ferromagnetic", "kind_of_order_is_decided_in_this_method": false}, "notes_on_the_results": {"notes": ["In 10²¹ V/m², Vzz comes out as −7.53 (asymmetry 0.00) at Eu. That isn't given as a value, since the f shell isn't half full, and this calculation can't be relied on for which of its orbitals are filled.", "By Löwdin's projections in the DFT code, Ir's d orbitals hold 7.92 electrons, and dxy + dx²−y² − (dxz + dyz)/2 − dz² is −0.25, with z along the axis of Vzz. These counts move charge from anions to cations, so they compare only between sites with like neighbours, and to about 0.03 electron. A positive imbalance makes Vzz more positive, but uneven p orbitals, which aren't counted, often outweigh it.", "The gradient at Ir is less sure than the known error says.", "At La, B1, B2, N1 and N2, a coarser mesh of k-points may change the gradient by up to a quarter, or by 0.04 × 10²¹ V/m² where it is small.", "The remaining notes are on the crystal's structure and ground state.", "The magnetic order is undecided, since the lowest states are too close to rank with confidence."]}, "run_times": {"this_property": ["r²SCAN single point with electric field gradients (8 atoms, 3,584 k-points, spin-polarised): 9.7 min on 4 vCPUs (Intel Xeon).", "r²SCAN single point with electric field gradients on a coarser k-mesh as a check (8 atoms, 1,690 k-points, spin-polarised): 4.8 min on 4 vCPUs (Intel Xeon).", "r²SCAN single point (8 atoms, 800 k-points, spin-polarised): 56 s on 4 vCPUs (AMD EPYC).", "Together these used 62 vCPU-minutes."]}}